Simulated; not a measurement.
{"formula": "TlSbS2", "space_group": "P-1", "property": "an insulator's quasiparticle gap, as photoemission measures it", "method": {"name": "G₀W₀, starting from the crystal as relaxed in r²SCAN+rVV10", "program": "dft", "settings": {"start": "r²SCAN"}, "as_run": ["G₀W₀ from r²SCAN, by the DFT code, on the structure that r²SCAN+rVV10 relaxed in the DFT code, with the screening's full dependence on frequency and without spin–orbit coupling or phonons."], "by_quantity": ["band gap, least direct gap: G₀W₀ from r²SCAN"], "in_general": "One step of many-body perturbation theory corrects a starting functional's band edges for screened exchange and correlation. Excitons, phonons and spin–orbit coupling, which usually lower absorption edges, are left out. Started from r²SCAN it averaged 0.1 eV above 24 simple solids' measured gaps, and started from HSE06 0.3, scattering by 0.2. From r²SCAN, shallow filled d levels left gaps too narrow, by 1.4 eV in CuCl and 0.5 in ZnO, probably partly because our basis is incomplete. The DFT code calculates the quasiparticle levels. Our own scripts extrapolate them in plane waves and k-points, interpolate the corrections onto the crystal's denser bands, and for heavy atoms may estimate spin–orbit coupling from its effect in r²SCAN."}, "notes": ["G₀W₀ from r²SCAN, by the DFT code, on the structure that r²SCAN+rVV10 relaxed in the DFT code, with the screening's full dependence on frequency and without spin–orbit coupling or phonons."], "caution": "Some of these results are doubtful; see the notes after them.", "values": {"band_gap_by_G₀W₀_from_r²SCAN_in_eV": 2.15, "least_direct_gap_by_G₀W₀_from_r²SCAN_in_eV": 2.17, "excess_of_the_least_direct_gap_over_the_band_gap_by_G₀W₀_from_r²SCAN_in_eV": 0.02}, "structure": {"cell": {"a": 6.148, "b": 6.319, "c": 11.78, "alpha": 101.37, "beta": 97.6, "gamma": 104.03}, "sites": [["Tl", "2i", 0.0606, 0.3087, 0.1613], ["Tl", "2i", 0.3987, 0.7169, 0.5841], ["Sb", "2i", 0.095, 0.2168, 0.6556], ["Sb", "2i", 0.468, 0.7854, 0.0939], ["S", "2i", 0.0877, 0.1824, 0.4058], ["S", "2i", 0.1271, 0.2134, 0.8803], ["S", "2i", 0.4863, 0.8125, 0.8613], ["S", "2i", 0.499, 0.7795, 0.3251]], "relaxed_in": "r²SCAN+rVV10", "starting_structure": "a measured one from the Crystallography Open Database"}, "notes_on_the_results": {"notes": ["Band gap by G₀W₀: 2.15 eV, indirect, from a point near k = (−0.43, 0.15, 0.15) to a point near k = (−0.46, 0.06, 0.21). At their nearest, the two edges' k-points lie 0.10 Å⁻¹ apart. The least direct gap is 2.17 eV, at a point near k = (−0.44, 0.13, 0.18). Here k is in the reciprocal axes of the conventional cell.", "In r²SCAN without rVV10, G₀W₀'s two edge states lie 1.53 eV apart. With bare exact exchange in place of r²SCAN's exchange and correlation they would lie 6.6 eV apart, so screening takes back 4.4 eV. The quasiparticles' weights Z are 0.76 at the top and 0.79 at the bottom.", "Convergence: 18 k-points, with the screening and the empty bands cut off at 100 eV, give an unconverged 1.99 eV. Extrapolating the mesh, from 4 and 18 points, changes that by +0.01 eV. Extrapolating the basis, by runs with harder PAW files and cutoffs of up to 260 eV on a coarser mesh, and by a remainder that is fitted to higher cutoffs in small cells, changes it by +0.16 eV. An edge lies between the mesh's points, where the correction is interpolated. The numerical error is about ±0.06 eV, mostly from the basis.", "Spin–orbit coupling narrows r²SCAN's gap by 0.05 eV, and with its effect on each edge G₀W₀ would give about 2.11 eV."], "on_the_method": {"caveats": ["An edge lies between the mesh's points, where the correction is interpolated. The numerical error is about ±0.06 eV, mostly from the basis."], "uncertainty_of_the_calculation": {"band gap": "0.06 eV"}}}, "run_times": {"this_calculation": ["G₀W₀@r²SCAN quasiparticle energies with their ground state, 3 runs (16 atoms): from 60 s (2 k-points, 1,051 bands, 100 eV screening cutoff) to 86 s (2 k-points, 1,152 bands, 105 eV screening cutoff) on 4 vCPUs (Intel Xeon), summing to 3.7 min.", "G₀W₀@r²SCAN quasiparticle energies with their ground state, 2 runs (16 atoms): 28 s (18 k-points, 1,051 bands, 100 eV screening cutoff) and 90 s (2 k-points, 4,177 bands, 260 eV screening cutoff) on 60 vCPUs (AMD EPYC).", "G₀W₀@r²SCAN quasiparticle energies with their ground state (16 atoms, 2 k-points, 2,165 bands, 165 eV screening cutoff): 22 s on 16 vCPUs (AMD EPYC).", "r²SCAN+rVV10 single point with band energies, 2 runs (16 atoms, 24 k-points): 4 s (bands at 5 k-points) and 7 s (bands at 9 k-points) on 16 vCPUs.", "r²SCAN single point (16 atoms, 24 k-points): 8 s on 4 vCPUs (AMD EPYC).", "r²SCAN single point (16 atoms, 108 k-points): 9 s on 16 vCPUs (AMD EPYC).", "r²SCAN single point with band energies, 3 runs (16 atoms, 24 k-points): from 7 s (bands at 33 k-points) to 12 s (bands at 132 k-points) on 16 vCPUs (AMD EPYC), summing to 26 s.", "r²SCAN single point with band energies, 2 runs (16 atoms, 24 k-points): 16 s (bands at 5 k-points) and 21 s (bands at 15 k-points) on 4 vCPUs (Intel Xeon).", "r²SCAN+SOC single point with band energies (16 atoms, 24 k-points, with a search for the band edges over many further k-points): 28 s on 16 vCPUs (AMD EPYC).", "Together these used 2.7 vCPU-hours."]}}